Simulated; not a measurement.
{"formula": "CeOsSi", "space_group": "P4/nmm", "property": "orbital make-up of the electronic states", "method": {"name": "r²SCAN, with Löwdin's projections of the states", "program": "our DFT code", "known_error": "In our tests on 61 crystals, our DFT code and VASP agreed within 0.05 eV on a centre and 1 point on a share nine times in ten, but another choice of orbitals often changes a share by 10 to 60% of itself, and typically moves a centre by 0.1 eV, or by 0.3 for an early metal's d and 0.7 for a metal's p."}, "notes": ["Our DFT code projects the states on free atoms' orbitals, made orthogonal by Löwdin's method, and our own script averages over energy, so counts and shares are approximate.", "A shell's centre is the mean energy of the middle 80% of its filled states, over all its element's atoms, and its marks are the means around their 10% and 90% points. Its count includes its share of the bonds, so a formally empty shell has one too.", "Energies are from the Fermi level, and states are counted down to −12 eV, or −17 for Ce 5d and Si 3p. A shell may have gaps between its marks, so its centre is a mean and needn't be a level. Weight in a distant band can pull a mark far out, and the centre too.", "Densities of states are of both spins, and are converged to about 5%, except beside narrow peaks and in dips. Those at the Fermi level are averaged over about 0.1 eV, so beside a steep edge they take in its tail.", "The rest of the states lies in shells that aren't named, such as most elements' outer s, or in no orbital, as between the atoms. Most metals' empty p shells aren't projected on, so their neighbours' counts and shares take in part of that weight.", "The d shell of Ce is wide enough to take in part of the neighbours' states, so its weight in the filled states and at the Fermi level can be too high.", "These states are calculated without spin–orbit coupling, which would split Ce 4f and Os 5d.", "The remaining notes are on the crystal's structure and ground state.", "A real form can lie above another if it is made at high pressure or temperature. DFT can also misrank two forms, as r²SCAN puts rutile above anatase, and hcp Co above bcc.", "r²SCAN leaves the 4f electron of trivalent Ce at the Fermi level, which can make an insulator a metal. A partly filled 4f shell has several states in r²SCAN, and a calculation can end in one that is up to 0.1 eV per atom above the lowest.", "r²SCAN can give a metal moments that are too large, or that the real one lacks, and can choose the wrong order."], "caution": "The crystal's structure or ground state is in some doubt; see the notes after the results.", "structure": {"origin_choice": 2, "cell": {"a": 4.215, "c": 6.901}, "sites": [["Ce", "2c", 0.25, 0.25, 0.3181], ["Os", "2a", 0.75, 0.25, 0], ["Si", "2c", 0.25, 0.25, 0.8224]], "relaxed_in": "r²SCAN", "starting_structure": "a measured one from the Crystallography Open Database"}, "values": {"filled_shells": {"Ce 5d": {"electrons_per_atom": 2.4, "centre_eV": -2.11, "lower_mark_eV": -6.5, "upper_mark_eV": -0.2}, "Ce 4f": {"electrons_per_atom": 1.1, "centre_eV": -0.47, "lower_mark_eV": -2.2, "upper_mark_eV": -0.1}, "Os 5d": {"electrons_per_atom": 7.1, "centre_eV": -2.77, "lower_mark_eV": -5.6, "upper_mark_eV": -0.9}, "Si 3p": {"electrons_per_atom": 2.7, "centre_eV": -3.38, "lower_mark_eV": -5.4, "upper_mark_eV": -1.0}}, "states_at_the_fermi_level_per_eV_per_atom": 0.94, "mean_states_per_eV_per_atom_in_ranges_from_the_fermi_level": {"−1.5 to 0 eV": 1.03, "−0.3 to 0 eV": 1.36, "0 to 0.3 eV": 0.78, "0 to 1.5 eV": 2.42}, "shares_at_the_fermi_level_percent": {"Ce 4f": 45, "Ce 5d": 26, "Os 5d": 14, "Si 3p": 8, "the rest": 8}, "states_at_the_fermi_level_per_eV_per_atom_of_its_element": {"Ce 5d": 0.73, "Ce 4f": 1.26, "Os 5d": 0.4, "Si 3p": 0.22}}, "ground_state": {"method": "r²SCAN", "program": "our DFT code", "energy_above_hull_meV_per_atom": 19, "magnetic_order": "antiferromagnetic", "kind_of_order_is_decided_in_this_method": false}, "notes_on_the_results": {"notes": ["Within 1.5 eV of the Fermi level the density of states, per eV and atom and averaged over about 0.1 eV, is highest (6.52) at +1.45 eV. Within 1.5 eV of the Fermi level it is lowest (0.47) at −0.75 eV.", "The remaining notes are on the crystal's structure and ground state.", "The crystal lies 19 meV per atom above another structure of this formula, one from Alexandria in space group Pnma.", "The magnetic order is undecided, since the lowest states are too close to rank with confidence."]}, "run_times": {"this_property": ["Our DFT code, r²SCAN single point with density of states (12 atoms, 243 k-points, 1,280-point k-mesh for the density of states, spin-polarised): 34 s on 16 vCPUs (AMD EPYC)."]}}